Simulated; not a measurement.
{"title": "Cl* → Cl(g), at a surface C atom on otherwise H-covered diamond(111)", "sort": "desorption of a radical", "process": "epitaxy on diamond from the vapour, or its doping, pretreatment or contamination", "equation": "Cl* → Cl(g)", "surface": "H-covered diamond(111): unreconstructed. Each dangling bond bears H, except at the reacting site. The site is two neighbouring top atoms (C and C), of which the first bears Cl and the second H. The step takes place at the first of those two atoms. In the equation, * marks a group on the surface.", "series": [{"series": "desorption of a radical, as the reaction changes (crystal: diamond; face: (111); cover of the other sites: H; other atom's group: H; at a surface C atom)", "what_changes": "the reaction", "here": "Cl* → Cl(g)"}, {"series": "desorption of a radical, as the face changes (reaction: Cl* → Cl(g); crystal: diamond; cover of the other sites: H; other atom's group: H; at a surface C atom)", "what_changes": "the face", "here": "(111)"}], "method": {"slab": "The slab has 6 atomic layers, and was built at the bulk's r²SCAN+rVV10 lattice constants. Its lowest two layers are held, as is the underside's ending of H. The top's reconstruction and cover were chosen, and weren't tested against others. For this record DFT relaxed all but the 48 held atoms of the slab's 128 (C₉₆H₃₁Cl), in a periodic cell of 10.06 by 10.06 Å at 120° (0.88 nm²) that is 20 Å high.", "dft": "Plane-wave PAW DFT in our DFT code, with a cutoff of 510 eV (around which the plane waves fade out), a 2×2 mesh of k-points shifted from Γ by 0.5 and 0.5 of a step, Gaussian smearing of 0.02 eV and a dipole correction. Each gas is one molecule in a box, at the same cutoff. Structures were converged on r²SCAN+rVV10's own forces, to 0.03 eV/Å unless a doubt says otherwise, by our optimiser, in which a learned potential only chooses the next point. Each energy is then a single point with a search for lower electronic states, magnetic ones included. The values in HSE06-D3(BJ), rev-vdW-DF2, RPBE and ωB97M-V are such single points on r²SCAN+rVV10's structures, and not those methods' own minima or saddles. RPBE has no dispersion term, so can put a state that dispersion binds, as it does a large adsorbed molecule, far too high.", "search": "Where a state's sites or forms were searched, that was done with the potential PET-MAD (PET-MAD-S 1.6, learned from r²SCAN without spin), with D3(BJ) added. DFT relaxed the lowest few, and its lowest is given, passing over any that were seen to have split or swapped atoms. A lower form may exist."}, "known_errors": ["Too few measurements were found to check this sort of step. Against the measured barrier to methyl's desorption from GaAs(001), whose face and coverage needn't be ours, r²SCAN+rVV10 was 0.37 eV too low (19% of its size). On the same structures the error was 0.26 eV (13%) in HSE06-D3(BJ), 0.36 eV (18%) in rev-vdW-DF2, 0.74 eV (38%) in RPBE.", "On our structures, mostly of non-metals, VASP's single points repeated 133 of r²SCAN+rVV10's barriers to 0.008 eV on average (1% of their mean size), and 159 reaction energies to 0.012 eV (1%). A finer k-mesh moved such values by under 0.01 eV on average (under 1%), and by 0.17 eV at most.", "Energies are electronic ones, extrapolated to no smearing, with no zero-point, thermal or entropy terms and no spin–orbit coupling. They hold for this slab and coverage, and the slab's size wasn't varied for this case."], "values": [{"quantity": "desorption energy", "definition": "The energy that it takes to break the C–Cl bond and carry the radical to the gas, with the surface relaxed before and after. No path between the two was calculated.", "eV": {"r²SCAN+rVV10": 3.74, "HSE06-D3(BJ)": 3.81, "rev-vdW-DF2": 3.85, "RPBE": 3.15, "ωB97M-V": 3.99}, "agreement": "The slab's 4 methods with dispersion agree on the sign, and span 0.25 eV, or 7% of r²SCAN+rVV10's value. RPBE, without dispersion, has the same sign as r²SCAN+rVV10."}], "states": {"about": "All of these are r²SCAN+rVV10's, unless a key names another method. An atom's number is its place in the cell, and a bonded neighbour is any atom within about 1.3 times the sum of the covalent radii, which at a saddle can be a mere contact. Atoms' moments are Hirshfeld's. A slab's gap and edges are those of the whole thin slab at its k-points, surface states and underside included, so they aren't the material's own. Those points omit Γ, so they can overstate even the slab's gap, and serve only to compare states. The dipole is the whole cell's, and is positive where its positive end is on top.", "each": [{"state": "the surface before", "formula": "C₉₆H₃₁Cl", "forms_relaxed_by_dft": 2, "bonded_neighbours_Å": {"C6": "C23 1.53, C22 1.53, C18 1.53, Cl128 1.87", "Cl128": "C6 1.87"}, "bader_charges_e": {"C6": 0.08, "Cl128": -0.35}, "gap_eV": {"r²SCAN+rVV10": 3.43, "HSE06-D3(BJ)": 3.83}, "band_edges_from_the_vacuum_eV": {"r²SCAN+rVV10": {"highest_filled": -4.43, "lowest_empty": -1.0}, "HSE06-D3(BJ)": {"highest_filled": -4.88, "lowest_empty": -1.05}}, "dipole_e_Å": -0.28, "positions_Å": "C6 2.52 2.90 11.68; C18 2.52 1.45 11.21; C22 1.25 3.63 11.21; C23 3.78 3.63 11.21; Cl128 2.52 2.90 13.55"}, {"state": "the surface after", "formula": "C₉₆H₃₁", "forms_relaxed_by_dft": 2, "bonded_neighbours_Å": {"C6": "C18 1.50, C22 1.50, C23 1.50"}, "bader_charges_e": {"C6": -0.09}, "moments_muB": {"cell": 1.0, "C6": 0.59}, "gap_eV": {"r²SCAN+rVV10": 2.29, "HSE06-D3(BJ)": 3.02}, "band_edges_from_the_vacuum_eV": {"r²SCAN+rVV10": {"highest_filled": -4.1, "lowest_empty": -1.81}, "HSE06-D3(BJ)": {"highest_filled": -4.5, "lowest_empty": -1.48}}, "dipole_e_Å": -0.12, "positions_Å": "C6 2.52 2.90 11.58; C18 2.52 1.46 11.21; C22 1.26 3.63 11.21; C23 3.77 3.63 11.21"}, {"state": "Cl in the gas", "formula": "Cl", "bonded_neighbours_Å": {"Cl1": "none"}, "bader_charges_e": {"Cl1": 0.0}, "moments_muB": {"molecule": 1.0, "Cl1": 1.0}}]}, "run_times": ["relaxations with the learned potential PET-MAD and D3(BJ), 2 runs (127 to 128 atoms): 31 to 35 s each on 8 vCPUs (Intel Xeon).", "r²SCAN+rVV10 relaxation in our DFT code, with the learned potential PET-MAD choosing the steps, 4 runs (127 to 128 atoms): 32 to 81 s each on 16 vCPUs (AMD EPYC, Intel Xeon).", "r²SCAN+rVV10 single point in our DFT code, with a search for lower electronic states, 4 runs (127 to 128 atoms): 58 to 83 s each on 16 vCPUs (AMD EPYC, AMD EPYC 9755).", "rev-vdW-DF2 single point in our DFT code, with a search for lower electronic states, 2 runs (127 to 128 atoms): 37 to 51 s each on 16 vCPUs (AMD EPYC).", "RPBE single point in our DFT code, with a search for lower electronic states, 2 runs (127 to 128 atoms): 32 to 42 s each on 16 vCPUs (AMD EPYC, AMD EPYC 9755).", "HSE06-D3(BJ) single point in our DFT code, with a search for lower electronic states (128 atoms): 15 s on one H100.", "ωB97M-V single point in our DFT code, with a search for lower electronic states (128 atoms): 1,042 s on 16 vCPUs (Intel Xeon 6975P-C).", "HSE06-D3(BJ) single point in our DFT code, with a search for lower electronic states (127 atoms): 18 s on one H200.", "ωB97M-V single point in our DFT code, with a search for lower electronic states (127 atoms): 31 s on one H200.", "r²SCAN+rVV10 relaxation of a molecule in our DFT code, with the learned potential PET-MAD choosing the steps (1 atoms): 79 s on 8 vCPUs (AMD EPYC).", "r²SCAN+rVV10 single point of a molecule in our DFT code, with a search for lower electronic states (1 atoms): 112 s on 8 vCPUs (AMD EPYC).", "rev-vdW-DF2 single point of a molecule in our DFT code, with a search for lower electronic states (1 atoms): 89 s on 8 vCPUs (AMD EPYC).", "RPBE single point of a molecule in our DFT code, with a search for lower electronic states (1 atoms): 29 s on 8 vCPUs (AMD EPYC).", "HSE06-D3(BJ) single point of a molecule in our DFT code, with a search for lower electronic states (1 atoms): 28 s on 8 vCPUs (AMD EPYC).", "ωB97M-V single point of a molecule in our DFT code, with a search for lower electronic states (1 atoms): 81 s on 8 vCPUs (AMD EPYC)."]}